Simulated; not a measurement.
{"formula": "La2AuGa3Al4", "space_group": "P-4m2", "property": "Mössbauer parameters", "of": {"nucleus": "197Au"}, "method": {"name": "r²SCAN", "program": "dft", "known_error": "Those of linear gold(I) were 11 to 38% too small, and those of square-planar gold(III) up to 1.9 mm/s off, most of all where the measured one is near zero."}, "notes": ["Spin–orbit coupling is left out, which can move the gradients at and beside Au. In our tests it moved some heavy elements' by next to nothing, and Bi's in Bi₂Se₃ by over half.", "The line was fitted to shifts from −1.47 to +2.45 mm/s, so one outside that range may be further off."], "structure": {"cell": {"a": 4.372, "c": 10.693}, "sites": [["La", "2g", 0, 0.5, 0.2479], ["Au", "1a", 0, 0, 0], ["Ga", "1b", 0.5, 0.5, 0], ["Ga", "2g", 0, 0.5, 0.6363], ["Al", "1c", 0.5, 0.5, 0.5], ["Al", "1d", 0, 0, 0.5], ["Al", "2g", 0, 0.5, 0.8725]], "relaxed_in": "r²SCAN", "starting_structure": "a calculated one from the Alexandria database"}, "values": {"sites": {"Au": {"isomer_shift_mm_per_s": null, "quadrupole_splitting_mm_per_s": -2.25, "Vzz_1e21_V_per_m2": -21.2, "asymmetry": 0, "Vzz_axis": "along c"}}}, "ground_state": {"method": "r²SCAN", "program": "dft", "energy_above_hull_meV_per_atom": 41, "magnetic_order": "none"}, "notes_on_the_results": {"notes": ["The parameters are for atoms at rest. Velocities are for the γ ray of 77.3 keV. The splitting has the sign of eQVzz, for the ground level's tabulated quadrupole moment Q of +547 mb (Stone, IAEA, INDC(NDS)-0833, 2021).", "At Au the isomer shift comes out as +4.17 mm/s.", "By Löwdin's projections in the DFT code, Au's d orbitals hold 9.54 electrons, and dxy + dx²−y² − (dxz + dyz)/2 − dz² is +0.01, with z along the axis of Vzz. These counts move charge from anions to cations, so they compare only between sites with like neighbours, and to about 0.03 electron. A positive imbalance makes Vzz more positive, but uneven p orbitals, which aren't counted, often outweigh it.", "The isomer shift is against a source in Pt, from the density at the nucleus by a straight line that is fitted to the measured shifts of 12 sites. It misses those by nearly a fifth of their range, so the shift isn't given as a value."]}, "run_times": {"this_property": ["r²SCAN single point with electric field gradients (10 atoms, 1,960 k-points): 73 s on 4 vCPUs (Intel Xeon).", "r²SCAN single point with electric field gradients on a coarser k-mesh as a check (10 atoms, 968 k-points): 61 s on 4 vCPUs (Intel Xeon).", "r²SCAN single point (10 atoms, 432 k-points): 27 s on 4 vCPUs (AMD EPYC).", "Together these used 11 vCPU-minutes."]}}